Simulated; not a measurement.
{"formula": "U2N3", "space_group": "P-3m1", "property": "plasma frequency and Fermi velocity", "method": {"name": "r²SCAN", "program": "The DFT code and BoltzTraP2 26.3.1", "known_error": "In our tests on 28 metals, its plasma frequencies missed the measured ones by 13% in the median and were mostly too high, most of all in the magnets Fe and FeSn, at 1.7 and 2.6 times the measured."}, "notes": ["BoltzTraP2 interpolated the bands from 2442 irreducible k-points. The sums over the Fermi surface are at 300 K, without spin–orbit coupling. The plasma frequency is Drude's, unscreened. All electrons are taken to have one mean free path λ, which isn't calculated. Correlations that make electrons heavier are left out.", "In reality an actinide's 5f bands are much changed by spin–orbit coupling and by correlation, which are left out, so these figures are only a rough guide wherever those bands reach the Fermi level.", "These are the figures of the magnetic order that is given, and can change much with that order.", "The remaining notes are on the crystal's structure and ground state.", "A real form can lie above another if it is made at high pressure or temperature. DFT can also misrank two forms, as r²SCAN puts rutile above anatase, and hcp Co above bcc.", "A partly filled 5f shell has several states in r²SCAN, and a calculation can end in one that is up to 0.1 eV per atom above the lowest, with another gap and another ranking of the magnetic orders. In our tests, r²SCAN's volumes for metals with moments on uranium ran from 4% too small to 7% too large. In our tests against measurement, r²SCAN bound U₂N₃ too strongly, by 0.12 to 0.15 eV per atom, though it had UN's formation energy right.", "DFT can miss strong correlation in the 5f bands of uranium, so the real states at the Fermi level may be quite different.", "r²SCAN can give a metal moments that are too large, or that the real one lacks, and can choose the wrong order."], "caution": "Some of these results are doubtful; see the notes after them.", "structure": {"cell": {"a": 3.713, "c": 5.747}, "sites": [["U", "2d", "1/3", "2/3", 0.2415], ["N", "1a", 0, 0, 0], ["N", "2d", "1/3", "2/3", 0.6478]], "relaxed_in": "r²SCAN", "starting_structure": "a calculated one from the Materials Project"}, "values": {"plasma_frequency_eV": 1.25, "rms_fermi_velocity_1e5_m_per_s": 1.62, "resistivity_times_mean_free_path_1e-16_ohm_m2": 53.8, "lowest_plasma_frequency_eV": 1.17, "highest_plasma_frequency_eV": 1.4, "resistivity_times_mean_free_path_along_best_axis_1e-16_ohm_m2": 44.1, "resistivity_times_mean_free_path_along_worst_axis_1e-16_ohm_m2": 60.5, "spin_polarisation_of_current_percent": 100}, "ground_state": {"method": "r²SCAN", "program": "dft", "energy_above_hull_meV_per_atom": 27, "magnetic_order": "ferromagnetic"}, "notes_on_the_results": {"notes": ["Those differ slightly, which adds to the error of any difference between the runs, and can by itself fail a check.", "The plasma frequency is 1.17 eV in the ab plane and 1.40 along c, with a root mean square of 1.25.", "The resistivity times λ is 60.5 × 10⁻¹⁶ Ω m² in the ab plane and 44.1 along c, with a harmonic mean of 53.8.", "The mean plasma frequency is 1.25 eV for the majority spin and 0.00 eV for the minority spin, which add in squares. In these sums the two spins have 0.31 and 0.00 states per eV and atom. With one relaxation time, the current's spin polarisation is 100%, in favour of the majority spin.", "The remaining notes are on the crystal's structure and ground state.", "The crystal lies 27 meV per atom above another structure of this formula, a measured one (COD 4124681) in space group Ia-3.", "The ground state's moments on uranium are the spins alone, without the orbital moments that spin–orbit coupling brings. The real moments on uranium, and their order, may be quite different, and in many such metals they vanish."]}, "run_times": {"this_property": ["r²SCAN single point with band energies (5 atoms, 1,521 k-points, bands at 127 k-points, spin-polarised): 23 s on 4 vCPUs (AMD EPYC).", "r²SCAN single point with band energies, 6 runs (5 atoms, 1,521 k-points, spin-polarised): from 12 s (bands at 320 k-points) to 20 s (bands at 870 k-points) on 16 vCPUs (AMD EPYC), summing to 89 s.", "BoltzTraP2, band interpolation and Boltzmann transport, 4 runs (5 atoms, 6 bands): from 6 s (127 irreducible k-points) to 43 s (2,442 irreducible k-points) on 4 vCPUs (AMD EPYC), summing to 64 s.", "r²SCAN single point with band energies (5 atoms, 1,521 k-points, bands at 352 k-points, spin-polarised): 20 s on 16 vCPUs (Intel Xeon).", "Together these used 35 vCPU-minutes."]}}